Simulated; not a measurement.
{"formula": "MnSiF6", "space_group": "R-3", "property": "surface energy and band edges", "of": {"face": "(1 0 -1 4)", "termination": "F, with F at 0.61 Å and MnSiF2 at 1.46 Å beneath it as cut"}, "method": {"name": "r²SCAN+U (U = 1.7 eV on Mn) on a slab, with HSE06 for the band edges that are marked so", "program": "dft", "known_error": "Magnets with a gap are untested, and on ten faces of other crystals ionisation energies were on average 0.8 eV too low in r²SCAN and 0.4 eV off in HSE06, and up to 1.7 and 1.1 too low. No slab in those tests had a U."}, "notes": ["The slab was started in the crystal's magnetic order, and no other was tried at the face.", "The band edges are the crystal's own, and leave out the face's states in the gap.", "The moments are sizes, for each element's outermost atoms, however deep those lie. Each is within a sphere whose radius is about 0.4 of its atom's shortest bond, so a change in that bond at the face changes the value by that alone.", "The cut isn't flat, but goes round some atoms.", "The cut breaks 11.0 Mn–F (2.12 Å) bonds per nm², for the two new faces together.", "With a U, the d or f electrons at a face may have several states, and no other was sought.", "The slab is bare and stoichiometric. A learned potential (PET-OMat) chose its cut and starting positions, from which r²SCAN+U relaxed it, with its middle held. A reconstruction may have been missed.", "The remaining notes are on the crystal's structure and ground state.", "In our tests on five chlorides and bromides, the gap in r²SCAN with a U was up to 1.5 eV too narrow. We have tested no fluoride, whose gap may be several eV too narrow.", "r²SCAN+U can choose the wrong magnetic order, or give one to a crystal that really has none."], "caution": "The crystal's structure or ground state is in some doubt; see the notes after the results.", "structure": {"cell": {"a": 4.994, "c": 13.263}, "sites": [["Mn", "3a", 0, 0, 0], ["Si", "3b", 0, 0, 0.5], ["F", "18f", 0.0429, 0.4062, 0.2404]], "relaxed_in": "r²SCAN+U (U = 1.7 eV on Mn)", "starting_structure": "a calculated one, made by putting other elements into a structure from the Materials Project or the Crystallography Open Database and relaxing it with the learned potential PET-OMat", "slab": {"atoms": 96, "thickness_A": 15.8, "surface_cell": {"a": 4.99, "b": 14.53, "gamma": 90.0}}}, "values": {"surface_energy_J_per_m2": 0.76, "ionisation_energy_eV": 8.5, "electron_affinity_eV": 2.76, "ionisation_energy_hse06_eV": 9.31, "electron_affinity_hse06_eV": 2.39, "gap_at_face_eV": 4.71, "filled_surface_states_above_valence_top_eV": 0.2, "empty_surface_states_below_conduction_bottom_eV": 0.84, "tensile_surface_stress_averaged_over_directions_N_per_m": 0.5, "outer_atoms_move_out_from_slab_middle_A": {"F": 0.0}, "moment_within_spheres_of_topmost_atoms_μB": {"Mn": 4.11}, "their_moment_within_spheres_in_the_crystal_μB": {"Mn": 4.3}}, "ground_state": {"method": "r²SCAN+U", "program": "dft", "energy_above_hull_meV_per_atom": 0, "magnetic_order": "antiferromagnetic", "kind_of_order_is_decided_in_this_method": false}, "notes_on_the_results": {"notes": ["The remaining notes are on the crystal's structure and ground state.", "The magnetic order is undecided, since the lowest states are too close to rank with confidence.", "The gap depends on the order: in r²SCAN+U and on the same k-points, another state, with a net moment of 5.0 μB per formula unit, has a gap that is 0.37 eV narrower."]}, "run_times": {"this_property": ["The learned potential PET-OMat, first guess at the structure, which DFT may not use (16 atoms): 10 s on 4 vCPUs (AMD EPYC).", "The learned potential PET-OMat, screening and relaxations of candidate slabs, 4 runs: from 81 s (at most 96 atoms, 1 face) to 14 min (at most 96 atoms, 10 faces) on 16 vCPUs, summing to 24 min.", "r²SCAN+U relaxation in a fixed cell, 6 runs (8 k-points, spin-polarised, cell with vacuum): from 49 s (48 atoms, 5 steps) to 2.1 min (64 atoms, 5 steps) on 16 vCPUs, summing to 10 min.", "r²SCAN+U single point (48 atoms, 10 k-points, spin-polarised, cell with vacuum): 4 s on one H100 GPU.", "r²SCAN+U single point, 9 runs (spin-polarised): from 13 s (32 atoms, 45 k-points) to 2.0 min (96 atoms, 10 k-points, cell with vacuum) on 16 vCPUs (Intel Xeon), summing to 8.1 min.", "r²SCAN+U single point (16 atoms, 100 k-points, spin-polarised): 21 s on 4 vCPUs (Intel Xeon).", "r²SCAN+U single point (16 atoms, 70 k-points, spin-polarised): 11 s on 4 vCPUs (AMD EPYC).", "r²SCAN+U single point with band energies, 3 runs (spin-polarised, cell with vacuum): from 2.5 min (80 atoms, 10 k-points, bands at 22 k-points) to 3.6 min (96 atoms, 10 k-points, bands at 22 k-points) on 16 vCPUs (Intel Xeon), summing to 8.7 min.", "r²SCAN+U single point with band energies, 2 runs (16 atoms, bands at 1 k-point, spin-polarised): 9 s (32 k-points) and 9 s (49 k-points) on 4 vCPUs (Intel Xeon).", "HSE06 single point with band energies (16 atoms, 32 k-points, bands at 1 k-point, spin-polarised): 26 s on 16 vCPUs (AMD EPYC).", "HSE06 single point, 3 runs (spin-polarised, cell with vacuum): from 3.6 min (64 atoms, 3 k-points) to 4.1 min (48 atoms, 6 k-points) on 16 vCPUs (Intel Xeon), summing to 11 min.", "Together these used 17 vCPU-hours and 4 s of an H100.", "These runs were for 3 cuts of its faces together."]}}